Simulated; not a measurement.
{"formula": "Cu2Cl3", "space_group": "Cc", "property": "magnetocrystalline anisotropy and orbital moments", "method": {"name": "r²SCAN with spin–orbit coupling, by second variation with a local stand-in for r²SCAN's exchange–correlation kernel in the spins' response", "program": "dft", "known_error": "On insulators with first-row d³ or high-spin d⁵ ions in our tests, it missed the measured anisotropy by up to 0.35 meV per magnetic atom."}, "notes": ["These values belong to the calculated collinear order, which may well not be the real one, and another order would have others.", "The finest k-mesh has 1,536 points, with 125 empty bands and a smearing of 0.1 eV.", "An element's sites are numbered as they come in the structure.", "The remaining notes are on the crystal's structure and ground state.", "In our tests on five chlorides and bromides, the gap in r²SCAN with a U was up to 1.5 eV too narrow.", "r²SCAN+U can choose the wrong magnetic order, or give one to a crystal that really has none."], "caution": "Some of these results are doubtful; see the notes after them.", "values": {"anisotropy_constant_MJ_per_m3": null}, "structure": {"cell": {"a": 6.285, "b": 11.275, "c": 6.438, "beta": 107.21}, "sites": [["Cu", "4a", 0, 0.0705, 0], ["Cu", "4a", 0.0592, 0.2761, 0.5045], ["Cl", "4a", 0.1536, 0.0848, 0.3637], ["Cl", "4a", 0.1503, 0.4139, 0.3057], ["Cl", "4a", 0.1755, 0.2383, 0.8656]], "relaxed_in": "r²SCAN+U (U = 3 eV on Cu)", "starting_structure": "a calculated one from the Alexandria database"}, "ground_state": {"method": "r²SCAN+U", "program": "dft", "energy_above_hull_meV_per_atom": 45, "magnetic_order": "ferromagnetic"}, "notes_on_the_results": {"notes": ["None of the figures below is given as a value, since r²SCAN loses the gap that the crystal has in its ground state.", "Spin–orbit coupling is added to the collinear state by second variation. In r²SCAN the spin moments within atomic spheres are Cu1 0.36, Cu2 0.36, Cl1 0.08, Cl2 0.08, Cl3 0.07 μB. This calculation leaves out the U, so its moments and gap differ from the ground state's. The net spin moment gives μ₀M = 0.11 T.", "The easiest direction comes out as [1 0 0.80]. Spins along [−0.70 0 1] cost 0.229 meV per magnetic atom more, and along b, the hardest, 0.272. The barrier between the first two is K = 0.67 MJ/m³, to within about 0.04 from the k-points and their smearing.", "Orbital moments within atomic spheres, in second variation, with the spins along [1 0 0.80] and then along [−0.70 0 1], and positive where parallel to the atom's spin: Cu1 0.028 and 0.065; Cu2 0.045 and 0.050; Cl1 −0.002 and −0.002; Cl2 −0.001 and −0.004; Cl3 0.000 and −0.002 μB.", "The remaining notes are on the crystal's structure and ground state.", "The crystal's relaxation moved far from the starting structure.", "Another structure of this formula, one built by analogy with a form of Ag₂Cl₃, in space group C2/c, lies 7 meV per atom below the crystal."]}, "run_times": {"this_property": ["r²SCAN single point with force-theorem magnetic anisotropy, 3 runs (10 atoms, spin-polarised): from 67 s (80 k-points) to 9.7 min (192 k-points, 1,536-point k-mesh for the non-self-consistent bands) on 16 vCPUs, summing to 13 min.", "pymatgen, Ewald sums of magnetic dipoles: 1 s on 4 vCPUs (AMD EPYC).", "Together these used 3.4 vCPU-hours."]}}